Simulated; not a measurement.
{"formula": "ScRuCu2", "space_group": "P4/mmm", "property": "magnetic ground state among collinear orders", "method": {"name": "r²SCAN", "program": "dft", "known_error": "On metals with no moment on V to Ni or in an f shell in our tests, it told rightly whether a magnet has a net moment or is an antiferromagnet in 4 of 7, gave moments to 7 of 18 that have no magnetic order, and made weak magnets' moments several times too large. Its competing phases and elements may have used any of our builds. Put on one zero, their energies agreed within 0.13 meV per atom in nine of ten, but about one magnetic run in fifty ended in another state."}, "notes": ["The moments are spins alone, and a site's is that within a sphere whose radius is about 0.4 of its atom's shortest bond.", "r²SCAN can give a metal moments that are too large, or that the real one lacks, and can choose the wrong order."], "caution": "Some of these results are doubtful; see the notes after them.", "values": {"magnetic_order": "ferromagnetic", "kind_of_order_is_decided_in_this_method": true, "net_moment_μB_per_formula_unit": 0.53, "magnetisation_T": 0.11, "site_moments_μB": {"Ru": 0.5}, "spin_polarisation_at_fermi_level_percent": -20, "list_of_orders": [{"order": "parallel spins", "energy_meV_per_magnetic_atom": 0}, {"order": "spins opposed in 1/4 of the Ru–Ru pairs at 3.75 Å (0.4 μB on Ru)", "energy_meV_per_magnetic_atom": 11.1}, {"order": "spins opposed in all of the Ru–Ru pairs at 3.75 Å (0.2 μB on Ru)", "energy_meV_per_magnetic_atom": 15.7}, {"order": "spins opposed in half of the Ru–Ru pairs at 3.75 Å (0.2 μB on Ru)", "energy_meV_per_magnetic_atom": 17.2}]}, "structure": {"cell": {"a": 3.754, "c": 3.966}, "sites": [["Sc", "1a", 0, 0, 0], ["Ru", "1c", 0.5, 0.5, 0], ["Cu", "2e", 0, 0.5, 0.5]], "relaxed_in": "r²SCAN", "starting_structure": "a calculated one from the Alexandria database"}, "ground_state": {"method": "r²SCAN", "program": "dft", "energy_above_hull_meV_per_atom": 89}, "notes_on_the_results": {"notes": ["By their coarse meshes of k-points, the list's energies can be several meV off.", "The polarisation is averaged over about 0.1 eV, and is negative since it favours the minority spin.", "This is the lowest state found from eight collinear starts. The list's distances and energies, per Ru, are from rougher runs with fewer k-points, on the structure relaxed from parallel spins. With the full k-points, and relaxed only where that promised a gain, the best other state of short period (spins opposed in all of the pairs at 3.75 Å) lies 15.1 meV per Ru higher. An order that turns over less often, as with two layers up and two down, or unevenly, as with one spin in four, lies closer to parallel spins, at +10.1 meV per Ru with the full k-points, but isn't counted as the best other state. The list leaves out the state without moments, which lies at +23.", "The ground state leaves out spin–orbit coupling, which is strong on Ru, and can change or remove the moments, and with them the order and any gap."]}}